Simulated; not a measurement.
{"formula": "C7H8O3S", "space_group": "P2_12_12_1", "property": "orbital make-up of the electronic states", "method": {"name": "r²SCAN+rVV10, with Löwdin's projections of the states", "program": "our DFT code", "known_error": "In our tests on 61 crystals, our DFT code and VASP agreed within 0.05 eV on a centre and 1 point on a share nine times in ten, but another choice of orbitals often changes a share by 10 to 60% of itself, and typically moves a centre by 0.1 eV, or by 0.3 for an early metal's d and 0.7 for a metal's p."}, "notes": ["Our DFT code projects the states on free atoms' orbitals, made orthogonal by Löwdin's method, and our own script averages over energy, so counts and shares are approximate.", "A shell's centre is the mean energy of the middle 80% of its filled states, over all its element's atoms, and its marks are the means around their 10% and 90% points. Its count includes its share of the bonds, so a formally empty shell has one too.", "What a shell has below the lowest energy that is counted, as in the 2s bands of N, O and F, is left out, so its count can be short.", "Energies are from the valence-band top, and states are counted down to −12 eV. A shell may have gaps between its marks, so its centre is a mean and needn't be a level. Weight in a distant band can pull a mark far out, and the centre too.", "The shares of the highest filled and the lowest empty state are means over any states that are degenerate with them. Those within 0.3 eV can differ, since a flatter band nearby can outweigh that state.", "The rest of the states lies in shells that aren't named, such as most elements' outer s, or in no orbital, as between the atoms.", "The remaining notes are on the crystal's structure and ground state.", "In a crystal of molecules, the gap in r²SCAN+rVV10 was typically 35 to 45% narrower than by G₀W₀ in our tests."], "values": {"filled_shells": {"C 2p": {"electrons_per_atom": 2.6, "centre_eV": -5.57, "lower_mark_eV": -9.2, "upper_mark_eV": -1.0}, "H 1s": {"electrons_per_atom": 0.6, "centre_eV": -6.03, "lower_mark_eV": -9.8, "upper_mark_eV": -2.6}, "O 2p": {"electrons_per_atom": 4.4, "centre_eV": -4.82, "lower_mark_eV": -8.8, "upper_mark_eV": -1.3}, "S 3p": {"electrons_per_atom": 3.8, "centre_eV": -3.63, "lower_mark_eV": -7.4, "upper_mark_eV": -0.3}}, "shares_within_0.3_eV_of_the_valence_band_top_percent": {"C 2p": 50, "O 2p": 26, "S 3p": 21, "H 1s": 2, "the rest": 2}, "shares_within_0.3_eV_of_the_conduction_band_bottom_percent": {"C 2p": 65, "S 3p": 16, "O 2p": 5, "H 1s": 4, "the rest": 10}, "shares_of_the_highest_filled_state_percent": {"C 2p": 76, "O 2p": 16, "S 3p": 3, "H 1s": 3, "the rest": 2}, "shares_of_the_lowest_empty_state_percent": {"C 2p": 64, "S 3p": 15, "O 2p": 5, "H 1s": 5, "the rest": 10}}, "structure": {"cell": {"a": 4.835, "b": 7.808, "c": 18.507}, "sites": [["C", "4a", -0.0024, 0.1092, 0.0801], ["C", "4a", 0.0213, 0.0532, 0.3656], ["C", "4a", 0.0559, 0.3871, 0.1207], ["C", "4a", 0.1467, 0.5516, 0.716], ["C", "4a", 0.1998, 0.9171, 0.596], ["C", "4a", 0.228, 0.672, 0.6666], ["C", "4a", 0.2391, 0.1533, 0.4027], ["H", "4a", -0.0159, 0.5595, 0.7556], ["H", "4a", 0.0605, 0.5439, 0.4696], ["H", "4a", 0.0734, 0.8683, 0.5516], ["H", "4a", 0.1293, 0.5624, 0.375], ["H", "4a", 0.0776, 0.9273, 0.9106], ["H", "4a", 0.1575, 0.0529, 0.6042], ["H", "4a", 0.2004, 0.7377, 0.8688], ["H", "4a", 0.1889, 0.7509, 0.9984], ["O", "4a", 0.0627, 0.7879, 0.431], ["O", "4a", 0.1217, 0.8326, 0.6622], ["O", "4a", 0.1448, 0.2125, 0.472], ["S", "4a", 0.1673, 0.6333, 0.2057]], "relaxed_in": "r²SCAN+rVV10", "starting_structure": "a measured one from the Crystallography Open Database"}, "ground_state": {"method": "r²SCAN+rVV10", "program": "our DFT code", "energy_above_hull_meV_per_atom": 272, "magnetic_order": "none"}, "run_times": {"this_property": ["Our DFT code, r²SCAN+rVV10 single point with density of states (76 atoms, 60 k-points, 252-point k-mesh for the density of states): 3.6 min on 16 vCPUs (Intel Xeon)."]}}